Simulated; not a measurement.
{"formula": "Tl3TbTm2Se6", "space_group": "C2/m", "property": "orbital make-up of the electronic states", "method": {"name": "r²SCAN+rVV10, with Löwdin's projections of the states", "program": "our DFT code", "known_error": "In our tests on 61 crystals, our DFT code and VASP agreed within 0.05 eV on a centre and 1 point on a share nine times in ten, but another choice of orbitals often changes a share by 10 to 60% of itself, and typically moves a centre by 0.1 eV, or by 0.3 for an early metal's d and 0.7 for a metal's p."}, "notes": ["Our DFT code projects the states on free atoms' orbitals, made orthogonal by Löwdin's method, and our own script averages over energy, so counts and shares are approximate.", "A shell's centre is the mean energy of the middle 80% of its filled states, over all its element's atoms, and its marks are the means around their 10% and 90% points. Its count includes its share of the bonds, so a formally empty shell has one too.", "Energies are from the valence-band top, and states are counted down to −17 eV. A shell may have gaps between its marks, so its centre is a mean and needn't be a level. Weight in a distant band can pull a mark far out, and the centre too.", "The shares of the highest filled and the lowest empty state are means over any states that are degenerate with them. Those within 0.3 eV can differ, since a flatter band nearby can outweigh that state.", "The rest of the states lies in shells that aren't named, such as most elements' outer s, or in no orbital, as between the atoms. Most metals' empty p shells aren't projected on, so their neighbours' counts and shares take in part of that weight.", "The d shells of Tb and Tm are wide enough to take in part of the neighbours' states, so their weight in the filled states can be too high.", "These states are calculated without spin–orbit coupling, which would split Se 4p and Tl 6p.", "The remaining notes are on the crystal's structure and ground state.", "Tb and Tm are calculated as trivalent, with their 4f electrons held in the core, so those moments and levels are left out. Their PAW files are pslibrary's, regenerated with an added f projector that was set by agreement with VASP.", "Tm's empty 4f level may really lie below the conduction band, and narrow the gap.", "The gap in r²SCAN+rVV10 is typically 20 to 30% too narrow, by our tests.", "With spin–orbit coupling a gap in r²SCAN+rVV10 is usually too narrow, so it needn't be nearer the real one than the gap without.", "The ground state's values with spin–orbit coupling are our DFT code's without it, plus the changes that VASP finds in r²SCAN, since our DFT code can't add it with our PAW files that hold 4f electrons in the core."], "caution": "The crystal's structure or ground state is in some doubt; see the notes after the results.", "values": {"filled_shells": {"Tl 6s": {"electrons_per_atom": 1.9, "centre_eV": -5.04, "lower_mark_eV": -6.5, "upper_mark_eV": -1.6}, "Tl 6p": {"electrons_per_atom": 0.9, "centre_eV": null, "lower_mark_eV": null, "upper_mark_eV": -2.3}, "Tb 5d": {"electrons_per_atom": 1.8, "centre_eV": null, "lower_mark_eV": null, "upper_mark_eV": -1.9}, "Tm 5d": {"electrons_per_atom": 1.8, "centre_eV": null, "lower_mark_eV": null, "upper_mark_eV": -1.9}, "Se 4p": {"electrons_per_atom": 4.6, "centre_eV": -2.77, "lower_mark_eV": -4.6, "upper_mark_eV": -1.5}}, "shares_within_0.3_eV_of_the_valence_band_top_percent": {"Se 4p": 75, "Tl 6s": 20, "Tl 6p": 1, "Tm 5d": 1, "the rest": 2}, "shares_within_0.3_eV_of_the_conduction_band_bottom_percent": {"Tl 6p": 31, "Tm 5d": 27, "Tb 5d": 19, "Se 4p": 10, "Tl 6s": 1, "the rest": 13}, "shares_of_the_highest_filled_state_percent": {"Se 4p": 77, "Tl 6s": 21, "the rest": 1}, "shares_of_the_lowest_empty_state_percent": {"Tl 6p": 50, "Se 4p": 13, "Tm 5d": 12, "Tb 5d": 8, "Tl 6s": 1, "the rest": 17}}, "structure": {"cell": {"a": 7.099, "b": 12.296, "c": 8.054, "beta": 107.09}, "sites": [["Tl", "2a", 0, 0, 0], ["Tl", "4g", 0, 0.3347, 0], ["Tb", "2d", 0, 0.5, 0.5], ["Tm", "4h", 0, 0.1668, 0.5], ["Se", "4i", 0.2298, 0, 0.7032], ["Se", "8j", 0.2373, 0.331, 0.7045]], "relaxed_in": "r²SCAN+rVV10", "starting_structure": "a calculated one from the Alexandria database"}, "ground_state": {"method": "r²SCAN+rVV10", "program": "our DFT code", "energy_above_hull_meV_per_atom": 0, "magnetic_order_without_4f_moments": "none"}, "notes_on_the_results": {"notes": ["Part of Tl 6p lies far down, among the s bands, which pull its lower mark down to −13.0 eV, and can pull its centre too, which comes out at −5.16 eV, so neither is given as a value.", "Part of Tb 5d lies far down, among the s bands, which pull its lower mark down to −11.9 eV, and can pull its centre too, which comes out at −3.80 eV, so neither is given as a value.", "Part of Tm 5d lies far down, among the s bands, which pull its lower mark down to −12.4 eV, and can pull its centre too, which comes out at −3.94 eV, so neither is given as a value.", "The remaining notes are on the crystal's structure and ground state.", "The ground state's band edges weren't searched for again with spin–orbit coupling, so its gap with that may be too wide."]}, "run_times": {"this_property": ["Our DFT code, r²SCAN+rVV10 single point with density of states (12 atoms, 100 k-points, 800-point k-mesh for the density of states): 26 s on 16 vCPUs (AMD EPYC)."]}}